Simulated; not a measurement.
{"step": "SiH2I* → SiH2* + I*", "face": "C54-TiSi₂(111)", "about": "Part of a network of reactions for the thermal atomic layer deposition of TiSi2 on itself. The slab was cut from the crystal at rev-vdW-DF2's lattice (a = 4.805, b = 8.267, c = 8.541 Å), and is 6.9 Å thick, with its lowest 42% of atoms held and Si outermost. In rev-vdW-DF2 it had the lowest surface energy of 26 endings of 9 low-index faces that aren't polar, each in its smallest cell, at chemical potentials midway between those of the film's equilibria with its two neighbouring solids. In rev-vdW-DF2's tests of this slab with Cl, CO and an adatom, a finer k-mesh than the energies' moved an energy of adsorption by up to 0.01 eV (1.1%), a wider cell (where the site was the same) by 0.006 eV (0.5%), and more held layers by 0.04 eV (3.5%), where the percentages are of those energies' mean size. The film is taken to be this form of the crystal, though it may grow in another, or be amorphous.", "method": "Plane-wave PAW DFT in our DFT code. rev-vdW-DF2 made the structures and vibrations, from starts that learned potentials proposed, and r²SCAN+rVV10, optB88-vdW and RPBE are single points on those structures. optB88-vdW is close kin to rev-vdW-DF2, so their agreement shows little, and RPBE has no dispersion, so it binds large fragments too weakly. A star marks what is adsorbed. Each fragment is alone in its cell on a clean face, where a film that grows is crowded and rough. Energies are electronic, with no zero-point energy unless they say so. The slab is Ti24Si48, with its lowest 30 atoms held, in a cell of 1.36 nm² by 22.5 Å, with a dipole correction. Its k-mesh is 2×2 shifted for structures and 3×3 for energies, which are extrapolated from a Gaussian smearing of 0.2 eV. Each energy had a search for lower electronic states. rev-vdW-DF2's also tested for a magnet, and the other methods have spin only where it found one. Wavenumbers are with the slab held still, so by the reduced mass the stretch of a bond to one of its atoms is too low, by up to about half where that atom is much the lighter. Reactants and products are each at their lowest found, and apart, from runs that aren't among those timed here. Atoms count as bonded within 1.22 times the sum of their covalent radii plus 0.1 Å, and hollows of different stacking aren't told apart.", "search": "The learned potential PET-MAD began 18 scans and 40 guesses with the bonds half made, and refined the lowest, which it also tried at 24 other places. Another learned potential climbed from 32 copies of the lowest tops. DFT tried 4 of the lowest paths, and a lower one may exist. Moves between sites and conformers are taken to be faster than the step. One calculator jumped between all these structures, which is the likely cause of any warning on its trajectory's energy.", "known_errors": ["Against 15 barriers of small molecules on Ru, Rh, Ir and NiAl, derived from measurements (three are those of functionals that match molecular beams, one of them RPBE), the mean absolute error was 0.41 eV (46% of the mean size) in rev-vdW-DF2, 0.50 (55%) in r²SCAN+rVV10, 0.35 (39%) in optB88-vdW and 0.16 (18%) in RPBE. On average rev-vdW-DF2 put the 7 from the gas 0.56 eV (77%) too low, the 5 splittings on the surface 0.29 eV (31%) too low and the 3 recombinations 0.28 eV (22%) too high. In rev-vdW-DF2, 29 differences between them of over 0.2 eV (0.87 on average) were 58% off, and 86% had the right sign. So rev-vdW-DF2 missed our pass mark (0.2 eV and 25%, with differences under 50% off and 85% right in sign). RPBE met it. Trends between faces are barely tested. No measured case had a halogen, a precursor or a large ligand, or was on Mo or a silicide.", "A random 162 steps were searched again on PET-MAD alone, about three times as hard and from another seed. In rev-vdW-DF2 its top was over 0.1 eV lower (about 14% of a typical barrier) in 24, and that much higher in 11. Only 10 of the lower ones were converged saddles that lead to the products, and those were at most 0.5 eV lower.", "As a test of the program alone, VASP made r²SCAN+rVV10 single points on the same structures for 1099 steps of smaller fragments without spin. Its barriers differed from our DFT code's by a mean 0.004 eV (0.6% of their mean size), and by at most 0.03."], "outcome": "The top is a saddle that was converged on DFT's forces, with a negative curvature along its mode. DFT relaxations from its two sides gave the structures before and after it. Those could stop at 0.05 eV/Å, so either may be a shelf and no true minimum.", "top_above_the_reactants_eV": {"rev-vdW-DF2": 0.07, "r²SCAN+rVV10": 0.07, "optB88-vdW": 0.07, "RPBE": 0.05, "range": "0.02 eV, of values near zero (0.00 eV without RPBE)"}, "reaction_energy_eV": {"rev-vdW-DF2": -0.17, "r²SCAN+rVV10": -0.23, "optB88-vdW": -0.15, "RPBE": -0.11, "range": "0.12 eV, 73% of their mean size (0.08 eV without RPBE)", "signs": "agree"}, "rates": {"about": "By transition-state theory, at kT/h over the highest in free energy of the top and the two sides, with no tunnelling, diffusion or count of equivalent paths. Where two fragments meet, a constant is per site, and is to be multiplied by both coverages. The adsorbate's atoms vibrate harmonically on a rigid slab, with imaginary modes and those under 50 cm⁻¹ raised to that, which understates the entropy of what is loosely bound.", "°C": [200, 300, 400], "forward": {"rev-vdW-DF2_zero_point_change_to_the_top_eV": -0.01, "rev-vdW-DF2_prefactor_over_the_top_at_300_°C_per_s": "1.8e+12", "log10_rate_constant_per_s": {"rev-vdW-DF2": [11.6, 11.7, 11.8], "r²SCAN+rVV10": [11.7, 11.8, 11.9], "optB88-vdW": [11.7, 11.8, 11.9], "RPBE": [11.9, 11.9, 12.0], "range": [0.3, 0.2, 0.2], "range_without_RPBE": [0.1, 0.1, 0.1]}}, "backward": {"rev-vdW-DF2_zero_point_change_to_the_top_eV": 0.01, "rev-vdW-DF2_prefactor_over_the_top_at_300_°C_per_s": "1.5e+12", "log10_rate_constant_per_s": {"rev-vdW-DF2": [9.5, 10.0, 10.3], "r²SCAN+rVV10": [9.0, 9.5, 9.9], "optB88-vdW": [9.8, 10.2, 10.5], "RPBE": [10.4, 10.7, 10.9], "range": [1.4, 1.2, 1.0], "range_without_RPBE": [0.8, 0.7, 0.6]}}}, "in_rev-vdW-DF2": {"apart": {"SiH2I*": "Si to 1 Si and 1 Ti; I to 1 Si", "I*": "I to 1 Si and 1 Ti", "SiH2*": "Si to 2 Si and 1 Ti"}, "along_the_path": {"before": {"eV_against_the_top_on_the_structures_mesh": -0.07, "parting_Si1–I4_Å": 2.69, "bonded": "Si to 1 Si and 1 Ti; I to 1 Si"}, "top": {"eV_against_the_top_on_the_structures_mesh": 0.0, "parting_Si1–I4_Å": 3.29, "bonded": "Si to 1 Si and 1 Ti; I to 1 Si"}, "after": {"eV_against_the_top_on_the_structures_mesh": -0.25, "parting_Si1–I4_Å": 4.82, "bonded": "Si to 2 Si and 1 Ti; I to 1 Si and 1 Ti"}}, "at_the_top": {"bonds_to_the_slab_Å": {"Si1–Si(s)": [2.5], "Si1–Ti(s)": [2.52], "I4–Si(s)": [2.62]}, "own_bonds_Å": {"Si1–H2": 1.5, "Si1–H3": 1.5}, "bader_charge_e": -0.44, "bader_charges_e": {"Si1": 1.25, "H2": -0.64, "H3": -0.64, "I4": -0.42}, "work_function_eV": {"clean": 4.68, "with_it": 4.92}, "d_band_centre_of_the_bonded_atoms_when_clean_eV": 1.13, "largest_move_of_a_slab_atom_Å": 0.25, "wavenumbers_cm-1": "27i 23 77 106 140 276 429 480 583 909 2089 2107", "structure_Å": "Si1 0.00 0.00 1.46; H2 -0.85 0.80 2.40; H3 0.60 -1.12 2.26; I4 2.05 2.29 2.63; Ti(s) 0.04 0.48 -1.01; Si(s) -1.59 -1.32 0.04; Si(s) 1.35 2.45 0.12"}}, "run_times": ["a search for a fragment's poses with the learned potential PET-MAD (76 atoms): 209 s on 16 vCPUs (AMD EPYC).", "a search for a step's saddles with the learned potential PET-MAD (76 atoms): 724 s on 16 vCPUs (AMD EPYC).", "rev-vdW-DF2 search for a saddle and its ends in our DFT code, with the learned potential PET-MAD choosing the steps, 2 runs (76 atoms): 446 to 1,487 s each on 16 vCPUs (AMD EPYC).", "rev-vdW-DF2 relaxation of a slab in our DFT code (72 atoms): 25 s on 16 vCPUs (AMD EPYC).", "rev-vdW-DF2 single point on a slab in our DFT code, with a search for lower electronic states, 3 runs (72 to 76 atoms): 15 to 202 s each on 16 vCPUs (AMD EPYC).", "r²SCAN+rVV10 single point on a slab in our DFT code, with a search for lower electronic states, 2 runs (72 to 76 atoms): 68 to 201 s each on 16 vCPUs (AMD EPYC).", "optB88-vdW single point on a slab in our DFT code, with a search for lower electronic states, 2 runs (72 to 76 atoms): 23 to 52 s each on 16 vCPUs (AMD EPYC).", "RPBE single point on a slab in our DFT code, with a search for lower electronic states, 2 runs (72 to 76 atoms): 31 to 32 s each on 16 vCPUs (AMD EPYC).", "searches for saddles and their ends with a learned potential, and not DFT (76 atoms): 16 s on one shared H100.", "rev-vdW-DF2 force constants of an adsorbate by finite differences in our DFT code (76 atoms): 378 s on 16 vCPUs (AMD EPYC)."]}